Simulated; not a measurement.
{"formula": "GdCu2O4", "space_group": "C2/c", "property": "surface energy and band edges", "of": {"face": "(1 1 1)", "terminations": ["O, with O at 0.19 Å and GdO at 0.31 Å beneath it as cut", "Cu, with O at 0.65 Å beneath it as cut"]}, "method": {"name": "r²SCAN on a slab, with HSE06 for the band edges that are marked so", "program": "dft"}, "notes": ["Those differ slightly, which adds to the error of any difference between the runs, and can by itself fail a check.", "The cut breaks 9.6 Gd–O (2.41 to 2.43 Å) and 6.4 Cu–O (1.92 to 1.94 Å) bonds per nm², for the two new faces together.", "The slab's two sides differ, so its energy and stress are their means, and any pair of numbers is in the order of the terminations.", "The slab is bare and stoichiometric. A learned potential (PET-OMat, with Tb for Gd) chose its cut and starting positions, from which r²SCAN relaxed it, with its middle held.", "The remaining notes are on the crystal's structure and ground state.", "r²SCAN can choose the wrong magnetic order, or give one to a crystal that really has none."], "caution": "Some of these results are doubtful; see the notes after them.", "structure": {"cell": {"a": 7.926, "b": 9.613, "c": 5.656, "beta": 133.74}, "sites": [["Gd", "4e", 0, 0.3754, 0.25], ["Cu", "4a", 0, 0, 0], ["Cu", "4c", 0.25, 0.25, 0], ["O", "8f", 0.1526, 0.178, 0.1901], ["O", "8f", 0.2145, 0.4244, 0.1019]], "relaxed_in": "r²SCAN", "starting_structure": "a calculated one from the Materials Project", "slab": {"atoms": 112, "thickness_A": 20.0, "surface_cell": {"a": 6.23, "b": 10.09, "gamma": 97.4}}}, "values": {"mean_surface_energy_J_per_m2": null, "ionisation_energy_eV": null, "electron_affinity_eV": null}, "ground_state": {"method": "r²SCAN", "program": "dft", "energy_above_hull_meV_per_atom": 0, "magnetic_order": "antiferromagnetic"}, "notes_on_the_results": {"notes": ["The slab, or the cell that it's set against, may not have kept the crystal's state of spins and orbitals, since the slab has under a quarter of that cell's gap. So its figures are unreliable, and none is given as a value.", "The remaining notes are on the crystal's structure and ground state.", "Without a U, the gap in r²SCAN of a compound with moments on an open d shell can be several times too narrow."], "on_the_method": {"known_error": "None applies, since it gives no value."}}, "run_times": {"this_property": ["The learned potential PET-OMat, first guess at the structure, which DFT may not use (14 atoms): 14 s on 4 vCPUs (AMD EPYC).", "The learned potential PET-OMat, screening and relaxations of candidate slabs, 3 runs (at most 96 atoms): from 2.4 min to 5.8 min (both of those: 1 face) on 16 vCPUs, summing to 14 min.", "r²SCAN single point, 18 runs (spin-polarised): from 31 s (14 atoms, 175 k-points) to 18 min (112 atoms, 15 k-points, cell with vacuum) on 16 vCPUs, summing to 88 min.", "r²SCAN single point, 3 runs (70 atoms, 90 k-points, spin-polarised, cell with vacuum): 8.1 to 13 min each on 32 vCPUs (AMD EPYC), summing to 30 min.", "r²SCAN relaxation in a fixed cell, 7 runs (spin-polarised, cell with vacuum): from 2.1 min (42 atoms, 16 k-points, 6 steps) to 11 min (112 atoms, 12 k-points, 5 steps) on 16 vCPUs (AMD EPYC), summing to 46 min.", "r²SCAN single point with band energies, 3 runs (spin-polarised): from 40 s (14 atoms, 5×5×5 k-mesh, bands at 1 k-point) to 14 min (112 atoms, 15 k-points, bands at 17 k-points, cell with vacuum) on 16 vCPUs (AMD EPYC), summing to 27 min.", "r²SCAN single point with band energies (14 atoms, 48 k-points, bands at 1 k-point, spin-polarised): 31 s on 4 vCPUs (AMD EPYC).", "r²SCAN single point with band energies (70 atoms, 90 k-points, bands at 29 k-points, spin-polarised, cell with vacuum): 8.8 min on 32 vCPUs (AMD EPYC).", "HSE06 single point with band energies (14 atoms, 48 k-points, bands at 3 k-points, spin-polarised): 85 s on 16 vCPUs (AMD EPYC).", "HSE06 single point, with its SCF unconverged, 2 runs (70 atoms, 6 k-points, spin-polarised, cell with vacuum): 23 to 25 min each on 32 vCPUs (AMD EPYC).", "HSE06 single point, with its SCF unconverged (42 atoms, 16 k-points, spin-polarised, cell with vacuum): 13 min on 16 vCPUs (AMD EPYC).", "HSE06 single point, 2 runs (70 atoms, 6 k-points, spin-polarised, cell with vacuum): 1.9 h each on 32 vCPUs (AMD EPYC).", "r²SCAN single point (70 atoms, 90 k-points, spin-polarised, cell with vacuum): 48 min on 32 vCPUs (AMD EPYC).", "HSE06 single point, unfinished (42 atoms, 16 k-points, spin-polarised, cell with vacuum): 20 h on 16 vCPUs (AMD EPYC).", "r²SCAN relaxation in a fixed cell, 2 runs (84 atoms, spin-polarised, cell with vacuum, 7 steps): 6.6 min (12 k-points) and 11 min (24 k-points) on 16 vCPUs (AMD EPYC).", "r²SCAN relaxation in a fixed cell (140 atoms, 24 k-points, spin-polarised, cell with vacuum, 4 steps): 11 min on 32 vCPUs (AMD EPYC).", "r²SCAN single point, 3 runs (spin-polarised): from 1.9 min (84 atoms, 8 k-points, cell with vacuum) to 12 min (84 atoms, 54 k-points, cell with vacuum) on 16 vCPUs (AMD EPYC), summing to 21 min.", "r²SCAN single point (140 atoms, 54 k-points, spin-polarised, cell with vacuum): 24 min on 32 vCPUs (Intel Xeon).", "HSE06 single point (84 atoms, 8 k-points, spin-polarised, cell with vacuum): 15 min on 32 vCPUs (AMD EPYC).", "Together these used 599 vCPU-hours.", "These runs were for 6 cuts of its faces together."]}}